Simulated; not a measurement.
{"formula": "BaAl4Se7", "space_group": "Pc", "property": "relaxed structure and ground state", "method": {"name": "r²SCANh", "program": "dft", "in_general": "The crystal is relaxed with density functional theory in a plane-wave PAW code, using r²SCANh, a hybrid of r²SCAN with a tenth of exact exchange, with spin. DFT starts from a learned potential's guess (PET-MAD or PET-OMat) where that lies near the starting structure, and from the starting structure too where the guess goes far. A few collinear magnetic orders are tried wherever a moment survives, and the relaxation keeps the starting symmetry unless such an order lowers it. All this is at 0 K, for perfectly ordered crystals, without zero-point energy, spin–orbit coupling, a Hubbard U or long-range dispersion forces. Here r²SCAN relaxes each crystal first and searches its magnetic orders. r²SCANh then relaxes it again on a coarser k-mesh, and its energy is corrected to the usual mesh by the change that r²SCAN shows between the two. That leaves an error of about 2 meV per atom in an insulator, and up to 20 in a metal. Where both functionals give a crystal no moments and a gap of over 0.15 eV, and r²SCAN shows that the coarser mesh displaces its structure, that is corrected in the same way."}, "values": {"volume_Å3_per_atom": 26.72, "density_g_per_cm3": 4.13, "formation_energy_eV_per_atom": -1.339, "band_gap_eV": 3.55, "least_direct_gap_eV": 3.55, "magnetic_order": "none"}, "structure": {"cell": {"a": 7.682, "b": 6.565, "c": 14.834, "beta": 120.99}, "sites": [["Ba", "2a", 0, 0.1342, 0], ["Al", "2a", 0.0745, 0.3549, 0.3183], ["Al", "2a", 0.3317, 0.1266, 0.823], ["Al", "2a", 0.5561, 0.3472, 0.3033], ["Al", "2a", 0.5647, 0.479, 0.0427], ["Se", "2a", 0.0084, 0.0087, 0.2723], ["Se", "2a", 0.2379, 0.4097, 0.5001], ["Se", "2a", 0.2412, 0.4681, 0.7405], ["Se", "2a", 0.467, 0.0218, 0.2265], ["Se", "2a", 0.5628, 0.1291, 0.0057], ["Se", "2a", 0.7449, 0.4749, 0.736], ["Se", "2a", 0.7736, 0.3623, 0.4873]], "relaxed_in": "r²SCANh", "starting_structure": "a measured one from the Crystallography Open Database", "before_relaxation": {"space_group": "Pc", "cell": {"a": 7.556, "b": 6.452, "c": 14.574, "beta": 121.23}, "sites": [["Ba", "2a", 0, 0.1407, 0], ["Al", "2a", 0.0733, 0.3463, 0.3164], ["Al", "2a", 0.3305, 0.1349, 0.8208], ["Al", "2a", 0.5577, 0.3379, 0.304], ["Al", "2a", 0.5623, 0.4901, 0.0431], ["Se", "2a", 0.0007, 0.0005, 0.2641], ["Se", "2a", 0.236, 0.3924, 0.5004], ["Se", "2a", 0.2373, 0.4784, 0.7371], ["Se", "2a", 0.472, 0.0114, 0.2268], ["Se", "2a", 0.5533, 0.1367, 0.0043], ["Se", "2a", 0.7458, 0.474, 0.7389], ["Se", "2a", 0.775, 0.353, 0.4914]]}}, "measured": ["Measured at 93 K: a = 7.556 Å, b = 6.452 Å, c = 14.574 Å and β = 121.23° (Mei et al., Dalton Transactions, 2011; COD 7015593). The relaxed volume is 5.6% larger. In the measured cell, the relaxed fractional coordinates put every atom within 0.12 Å of its measured place."], "notes_on_the_results": {"notes": ["Relaxed BaAl₄Se₇: space group Pc, 24 atoms in the primitive cell, 26.72 Å³ per atom, 4.13 g/cm³", "Neighbours: Ba has 11 Se at 3.40 to 4.14 Å [1 more Se at 4.28 Å]. Al1, Al2, Al3 and Al4 have 4 Se at 2.34 to 2.48 Å [AlSe₄ tetrahedron, angles 99 to 126°]. Se1, Se2 and Se4 have 2 Al at 2.34 to 2.37 Å (101 to 104° apart) and 2 Ba (1 at 3.51 to 3.54 and 1 at 4.01 to 4.14 Å). Se3 and Se6 have 3 Al at 2.42 to 2.48 Å and 1 Ba at 4.02 to 4.03 Å. Se5 has 2 Al at 2.35 and 2.36 Å (101° apart) and 1 Ba at 3.40 Å. Se7 has 2 Al at 2.36 and 2.39 Å (102° apart) and 2 Ba at 3.65 and 3.69 Å. The shortest Al–Al distance is 3.63 Å.", "Formation energy: −1.339 eV per atom, from bcc Ba (space group Im-3m), fcc Al (space group Fm-3m) and trigonal Se (space group P3_121).", "Magnetism: no moments.", "r²SCAN had relaxed the crystal to 26.81 Å³ per atom.", "Band gap (r²SCANh): 3.55 eV, direct, at the zone-boundary point k = (0, 0.5, 0). On this structure r²SCAN's gap is 2.99 eV, and direct. Here k is in the reciprocal axes of the conventional cell."]}, "run_times": {"this_calculation": ["The learned potential PET-MAD, first guess at the structure, which DFT may not use (24 atoms): 9 s on 4 vCPUs (AMD EPYC).", "r²SCAN single point, 3 runs (24 atoms): from 17 s (18 k-points, spin-polarised) to 26 s (64 k-points) on 16 vCPUs (AMD EPYC), summing to 63 s.", "r²SCAN single point (24 atoms, 8 k-points): 9 s on 4 vCPUs (AMD EPYC).", "r²SCAN relaxation (24 atoms, 18 k-points, 5 steps): 22 s on 16 vCPUs (AMD EPYC).", "r²SCANh relaxation (24 atoms, 8 k-points, 5 steps): 58 s on 16 vCPUs (AMD EPYC).", "r²SCAN single point with band energies, 2 runs (24 atoms, 18 k-points): 31 s (bands at 66 k-points) and 52 s (bands at 33 k-points) on 16 vCPUs.", "r²SCANh single point with band energies (24 atoms, 18 k-points, bands at 2 k-points): 82 s on 32 vCPUs (Intel Xeon).", "Together these used 1.8 vCPU-hours."]}}